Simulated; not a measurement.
{"material": "amorphous Ta₅₂Ge₂₆Ti₂₂ oxide", "nominal_atomic_percent": {"Ge": 7.98, "O": 69.33, "Ta": 15.95, "Ti": 6.75}, "how_its_cells_were_made": "The learned potential PET-MAD-S 1.6 cooled 6 melts of about 100 atoms (starting temperature 3600 to 4300 K) at 79 to 94 K/ps, with its pressure corrected to DFT's, to 45% of their starting temperature, and then to 300 K in a few ps. VASP, in r²SCAN+rVV10 without spin, then relaxed each glass's atoms and volume at 0 K. Springs kept the hot anions from pairing. So fast a quench leaves more disorder than a real glass has, and the composition may really crystallise or unmix.", "cell": "Number 2 of 6. One cell's values scatter about the glass's.", "atoms_in_the_cell": {"Ge": 8, "O": 70, "Ta": 16, "Ti": 7}, "structure": {"method": "A learned potential's quench, last relaxed in r²SCAN+rVV10 by our DFT code.", "cubic_cell_side_angstrom": 11.235, "positions_angstrom": {"Ge": [[0.22, 10.13, 3.13], [6.44, 0.6, 1.59], [8.84, 2.07, 0.84], [8.68, 9.39, 4.83], [3.05, 5.46, 4.29], [1.51, 7.92, 5.14], [5.85, 1.81, 8.35], [5.16, 5.4, 7.14]], "O": [[3.35, 10.6, 1.78], [10.32, 5.68, 3.74], [7.83, 10.61, 8.92], [4.35, 4.81, 5.35], [7.23, 10.23, 4.29], [3.13, 1.6, 9.83], [10.23, 9.61, 10.0], [3.78, 4.72, 2.88], [3.24, 10.83, 7.53], [1.54, 4.01, 10.87], [9.23, 0.73, 11.06], [4.05, 4.2, 0.17], [10.35, 5.03, 7.25], [5.42, 0.27, 9.09], [0.41, 1.53, 10.75], [2.77, 8.55, 8.81], [3.8, 4.85, 8.1], [0.95, 8.25, 11.09], [6.06, 6.13, 8.65], [11.14, 10.57, 1.43], [1.67, 5.52, 1.92], [5.48, 3.12, 9.51], [5.58, 8.03, 11.2], [1.57, 4.83, 4.87], [8.38, 5.64, 1.97], [6.45, 10.28, 0.75], [0.82, 0.41, 6.27], [2.77, 7.19, 4.15], [10.04, 3.29, 1.29], [1.67, 3.13, 8.24], [1.42, 10.58, 9.87], [2.47, 8.77, 6.36], [0.3, 6.82, 9.01], [8.75, 9.67, 6.54], [8.37, 7.68, 4.43], [6.49, 2.52, 4.85], [0.41, 8.31, 2.72], [9.02, 1.71, 5.76], [10.29, 4.34, 9.93], [6.32, 5.42, 0.18], [1.12, 9.57, 4.65], [3.85, 2.3, 3.98], [5.34, 0.46, 2.96], [7.88, 3.37, 0.05], [7.36, 2.03, 7.61], [0.05, 3.15, 5.59], [5.09, 8.82, 2.96], [8.55, 5.98, 10.24], [3.01, 7.81, 1.28], [9.87, 10.23, 3.89], [8.84, 4.52, 5.23], [4.59, 7.01, 6.69], [5.47, 8.88, 8.65], [1.26, 0.42, 3.35], [7.95, 1.3, 2.15], [4.4, 2.2, 7.38], [6.6, 5.19, 3.96], [3.54, 11.01, 4.62], [5.79, 1.58, 0.31], [0.27, 6.95, 5.82], [2.55, 2.29, 1.69], [10.73, 6.21, 0.75], [4.23, 10.07, 10.69], [7.75, 8.47, 9.95], [9.01, 7.37, 8.04], [5.13, 9.46, 5.96], [10.48, 2.09, 8.3], [6.56, 4.47, 6.75], [11.06, 9.26, 7.79], [5.85, 3.33, 2.13]], "Ta": [[9.38, 4.97, 0.51], [5.82, 3.54, 0.19], [3.01, 0.92, 2.89], [8.33, 5.86, 3.87], [4.35, 9.02, 1.16], [10.98, 5.08, 5.39], [0.94, 8.63, 9.2], [1.05, 7.21, 1.38], [6.37, 9.92, 9.95], [9.13, 9.21, 8.38], [6.72, 6.76, 10.19], [5.26, 3.62, 3.88], [5.37, 10.13, 4.26], [10.68, 1.71, 6.51], [0.44, 3.02, 9.68], [3.2, 11.07, 9.43]], "Ti": [[7.64, 3.1, 6.08], [3.47, 3.16, 8.6], [2.27, 10.64, 5.93], [10.0, 5.95, 8.72], [4.19, 8.58, 7.37], [10.86, 11.08, 11.0], [2.56, 4.06, 1.18]]}}, "density": {"method": "The volume that VASP's r²SCAN+rVV10 gave after the learned potential's quench.", "known_error": "It was 4% from the measured density (root mean square) in 45 oxide glasses and dense films.", "g_per_cm3": 5.77}, "thermal_conductivity": {"method": "Calculated by the harmonic theory of Allen and Feldman, in r²SCAN+rVV10 without spin, by our plane-wave PAW DFT code. That relaxed the cell's atoms again at its volume, to 0.003 eV/Å, and found its force constants by perturbation theory, at 500 eV and Γ. They were interpolated to 4×4×4 wavevectors, with the long-ranged forces of the Born charges. A mode's diffusivity sums its couplings to the others by the heat flux, and we gave that sum's delta function a Gaussian's standard deviation of 1.1 meV, which is four spacings of the lower half of the modes. The modes have Bose–Einstein statistics, and the structure is frozen at every temperature. Anharmonicity, the long free paths of sound waves, any electrons' heat and a film's interfaces are left out.", "known_error": "It usually reads low, and it failed its check on films. For about 55 bulk oxide glasses at room temperature, it gave a median 0.8 of the measured value, and 0.65 to 1.1 for eight in ten. About a quarter of those were measured as diffusivities, which we multiplied by our own heat capacities. For 19 oxide and nitride films the median was 0.8 too, but that range was 0.5 to 1.6, and it predicted the changes between one laboratory's films no better than assuming none. In–Zn and In–Ga–Zn oxides read 0.45 to 0.75, and no oxide of Hf or Zr could be checked. Other temperatures are nearly unchecked, and the cold values can be much lower still, as Si₃N₄'s was at 100 K.", "at_300_k_w_per_m_k": 0.691, "along_x_y_and_z_at_300_k_w_per_m_k": [0.706, 0.699, 0.668], "by_temperature_w_per_m_k": {"100 K": 0.366, "150 K": 0.492, "200 K": 0.579, "250 K": 0.643, "300 K": 0.691, "400 K": 0.756, "500 K": 0.795, "600 K": 0.819}}, "dielectric_response": {"method": "Perturbation theory in r²SCAN+rVV10 by our DFT code, on a shifted 2×2×2 mesh, with the ions' part from the harmonic modes at Γ. One soft mode can dominate that part in a cell.", "known_error": "These weren't themselves checked against measurements. In 356 oxide cells both constants were a median 2% above those of a method in VASP, whose static constant erred by about 25% against measured oxides. That one was 1.6 to 1.8 times too high for five of nine films with much La or Zr, and only 0.4 to 0.6 of the four highest measured constants, those of Nb₂O₅, SrTa₂O₆, LaLuO₃ and a bismuth borate.", "electronic_dielectric_constant": 3.99, "static_dielectric_constant": 16.3, "mean_born_charges_e": {"Ge": 4.0, "O": -2.33, "Ta": 6.03, "Ti": 5.0}}, "run_times": ["r²SCAN+rVV10 relaxation, perturbation theory with a field and Allen–Feldman sums in our DFT code (101 atoms): 838 s on 16 vCPUs (AMD EPYC)."]}